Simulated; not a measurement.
{"formula": "K2CaCd2S4", "space_group": "C2/m", "property": "band gap", "method": {"name": "HSE06, without phonons or spin–orbit coupling, but for the values that name the coupling", "program": "dft", "known_error": "In our tests on 150 semiconductors to which it gave 1 to 4 eV, HSE06 missed the measured gap by 0.3 eV on average, and was up to about 1 eV too narrow in ionic ones."}, "values": {"band_gap_eV": 2.71, "gap_type": "direct", "valence_top_at": "Γ", "conduction_bottom_at": "Γ", "least_direct_gap_eV": 2.71, "band_gap_with_spin_orbit_eV": 2.71}, "structure": {"cell": {"a": 15.566, "b": 4.12, "c": 7.605, "beta": 109.45}, "sites": [["K", "4i", 0.1218, 0, 0.5421], ["Ca", "2a", 0, 0, 0], ["Cd", "4i", 0.3306, 0, 0.0171], ["S", "4i", 0.2087, 0, 0.1955], ["S", "4i", 0.4858, 0, 0.2425]], "relaxed_in": "r²SCAN+rVV10", "starting_structure": "a calculated one from the Alexandria database"}, "ground_state": {"method": "r²SCAN+rVV10", "program": "dft", "energy_above_hull_meV_per_atom": 30, "band_gap_eV": 2.1, "magnetic_order": "none"}, "notes_on_the_results": {"notes": ["Spin–orbit coupling doesn't change the gap in r²SCAN on this structure, and so is taken not to change HSE06's."]}, "run_times": {"this_property": ["HSE06 single point with band energies (9 atoms, 48 k-points, bands at 3 k-points): 10 s on 16 vCPUs (AMD EPYC).", "r²SCAN single point, 2 runs (9 atoms): 8 s (48 k-points) and 8 s (160 k-points) on 4 vCPUs.", "r²SCAN single point with band energies, 2 runs (9 atoms, 48 k-points): 4 s (bands at 6 k-points) and 20 s (bands at 91 k-points) on 4 vCPUs.", "r²SCAN+SOC single point with band energies (9 atoms, 48 k-points, with a search for the band edges over many further k-points): 13 s on 16 vCPUs (Intel Xeon).", "Together these used 8.8 vCPU-minutes.", "Of these, the runs added for a study of the band edges with spin–orbit coupling (methods run: r²SCAN, r²SCAN+SOC) used 6.1 vCPU-minutes.", "A calculation may also rest on runs that weren't added for it."]}}